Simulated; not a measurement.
{"formula": "Mn3Pt", "space_group": "P-4m2", "property": "phonon spectrum", "method": {"name": "harmonic phonons by finite displacements in r²SCAN", "program": "The DFT code for the forces and phonopy 4.13 for the interpolation, with our own scripts for the force constants and sums", "known_error": "In our tests on crystals that r²SCAN makes magnetic metals, the highest optical frequency at Γ, without any longitudinal shift, was typically 4% from the measured one and at worst 19% (12 crystals), but it gave a stable ferromagnet (hcp Co) a large imaginary mode in two programs."}, "notes": ["The force constants are from frozen waves at 7 distinct wavevectors, on a superlattice that is at least 10 Å across.", "The electrons are smeared by 0.15 eV, which weakens any anomaly that comes from the Fermi surface.", "The sums over the modes are given whether or not the crystal survives to each temperature, and leave out anharmonicity, thermal expansion, the electrons' part and the spins' part.", "The k-points can move a metal's low modes far: in our tests a denser mesh raised one by half in one metal, and made a large imaginary one real in another.", "An instability that the Fermi surface causes between the calculated wavevectors could be missed, as could a weak one to a uniform strain.", "The Debye temperature is that of a Debye spectrum with the same mean frequency, and can lie far from the usual one, which rests on the sound waves.", "The dispersion's lines are in the reciprocal axes of the conventional cell, and run from Γ up to the wave that doubles the primitive cell. A point with * is interpolated, which is least sure for the lowest branches, and can make a real mode imaginary.", "The values leave out spin–orbit coupling.", "The remaining notes are on the crystal's structure and ground state.", "A real form can lie above another if it is made at high pressure or temperature. DFT can also misrank two forms, as r²SCAN puts rutile above anatase, and hcp Co above bcc.", "r²SCAN can give a metal moments that are too large, or that the real one lacks, and can choose the wrong order.", "r²SCAN's large moments on Mn made several metals' volumes over 5% too large in our tests."], "structure": {"cell": {"a": 3.807, "c": 4.022}, "sites": [["Mn", "1a", 0, 0, 0], ["Mn", "2g", 0, 0.5, 0.482], ["Pt", "1b", 0.5, 0.5, 0]], "relaxed_in": "r²SCAN", "starting_structure": "a measured one from the Crystallography Open Database"}, "values": {"has_imaginary_modes": false, "highest_frequency_cm-1": 259, "optical_frequencies_at_gamma_cm-1": [148, 151, 151, 182, 182, 193, 243, 243, 253], "frequencies_at_zone_boundary_cm-1": {"Z": [81, 81, 110, 142, 142, 182, 197, 205, 205, 208, 222, 222], "M": [81, 85, 85, 120, 129, 194, 200, 200, 206, 206, 216, 239], "A": [87, 87, 102, 105, 119, 124, 135, 135, 235, 247, 247, 259], "X": [88, 92, 113, 149, 156, 182, 187, 191, 194, 218, 231, 233], "R": [99, 103, 105, 129, 150, 191, 192, 193, 193, 208, 224, 254]}, "dispersion_cm-1": {"(ζ, 0, 0)": {"ζ = 0": [0, 0, 0, 148, 151, 151, 182, 182, 193, 243, 243, 253], "ζ = 1/8*": [31, 34, 45, 148, 152, 153, 184, 184, 194, 240, 241, 252], "ζ = 1/4*": [59, 63, 83, 149, 154, 158, 186, 188, 195, 232, 238, 246], "ζ = 3/8*": [80, 85, 106, 149, 156, 169, 189, 190, 196, 222, 235, 237], "ζ = 1/2": [88, 92, 113, 149, 156, 182, 187, 191, 194, 218, 231, 233]}, "(ζ, ζ, 0)": {"ζ = 0": [0, 0, 0, 148, 151, 151, 182, 182, 193, 243, 243, 253], "ζ = 1/8*": [23, 44, 71, 147, 150, 158, 179, 191, 194, 235, 242, 250], "ζ = 1/4*": [46, 77, 106, 140, 155, 167, 178, 196, 210, 219, 237, 238], "ζ = 3/8*": [69, 89, 99, 129, 139, 175, 198, 199, 209, 219, 221, 233], "ζ = 1/2": [81, 85, 85, 120, 129, 194, 200, 200, 206, 206, 216, 239]}, "(0, 0, ζ)": {"ζ = 0": [0, 0, 0, 148, 151, 151, 182, 182, 193, 243, 243, 253], "ζ = 1/8*": [29, 29, 44, 149, 150, 150, 185, 185, 194, 240, 240, 250], "ζ = 1/4*": [54, 54, 81, 148, 148, 152, 191, 191, 197, 235, 235, 238], "ζ = 3/8*": [73, 73, 104, 144, 144, 165, 199, 200, 200, 221, 227, 227], "ζ = 1/2": [81, 81, 110, 142, 142, 182, 197, 205, 205, 208, 222, 222]}}, "density_of_states": {"bin_width_cm-1": 20, "percent_of_modes": [0, 0, 2, 4, 12, 7, 7, 14, 9, 12, 10, 15, 8]}, "mean_frequency_cm-1": 165, "mean_frequency_by_element_cm-1": {"Mn": 185, "Pt": 105}, "debye_temperature_of_the_mean_frequency_K": 317, "widest_gap_cm-1": 0, "zero_point_energy_meV_per_atom": 30.7, "vibrational_free_energy_meV_per_atom": {"50 K": 30, "100 K": 27, "200 K": 9, "298 K": -21, "600 K": -154, "1000 K": -389}, "vibrational_entropy_J_per_K_mol_atoms": {"50 K": 2.8, "100 K": 10.6, "200 K": 24.0, "298 K": 33.1, "600 K": 50.0, "1000 K": 62.6}, "isochoric_heat_capacity_J_per_K_mol_atoms": {"50 K": 6.6, "100 K": 15.8, "200 K": 22.0, "298 K": 23.5, "600 K": 24.6, "1000 K": 24.8}, "isochoric_specific_heat_at_298_K_J_per_g_K": 0.262, "mean_on_site_force_constant_N_per_m": {"Mn": 118, "Pt": 142}, "rms_displacement_along_one_axis_at_298_K_Å": {"Mn": 0.078, "Pt": 0.071}, "rms_displacement_along_one_axis_at_0_K_Å": {"Mn": 0.043, "Pt": 0.03}, "rms_displacement_by_axis_at_298_K_Å": {"Mn": {"c": 0.074, "perpendicular to c": 0.08}, "Pt": {"c": 0.07, "perpendicular to c": 0.072}}}, "ground_state": {"method": "r²SCAN", "program": "dft", "energy_above_hull_meV_per_atom": 12, "magnetic_order": "antiferromagnetic"}, "notes_on_the_results": {"notes": ["The zone's boundary is listed only where a wave doubles the cell. The softest mode there has 84% of its kinetic energy on Pt and 16% on Mn, and moves the atoms mostly perpendicular to c. Pt moves furthest.", "The spectrum has no gap wider than 6 cm⁻¹.", "The forces are those of its calculated antiferromagnetic order at 0 K.", "The remaining notes are on the crystal's structure and ground state.", "The crystal's relaxation began in space group Pm-3m with 4 atoms in the primitive cell, and didn't keep that symmetry.", "The crystal lies 12 meV per atom above another structure of this formula, one built by analogy with a form of Ni₃Pt, in space group I4/mmm."]}, "run_times": {"this_property": ["r²SCAN single point, 23 runs (spin-polarised): from 20 s to 2.2 min (both of those: 8 atoms, 1,536 k-points) on 16 vCPUs (AMD EPYC), summing to 37 min.", "r²SCAN single point, 6 runs (32 atoms, 384 k-points, spin-polarised): 3.0 to 3.7 min each on 32 vCPUs (AMD EPYC), summing to 20 min.", "phonopy, phonon spectrum and thermal properties from given force constants (4 atoms): 1 s on 4 vCPUs (Intel Xeon).", "phonopy, phonon density of states from given force constants (4 atoms): 1 s on 4 vCPUs (Intel Xeon).", "phonopy, phonon dispersion from given force constants (4 atoms): 1 s on 4 vCPUs (Intel Xeon).", "Together these used 20 vCPU-hours."]}}